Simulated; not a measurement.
{"material": "amorphous SiO₂/largely crystalline HfO₂ with an oxide layer of 50% Tm and 50% Y", "family": "dipole layers between amorphous silica and largely crystalline hafnia", "design": {"dopant": "Y", "codopant": "Tm", "share": 50}, "added_cations_1e14_per_cm2": {"Tm": 3.63, "Y": 3.63}, "method": "Learned potentials made this structure. NEP89 quenched the two films, and PET-MAD relaxed them, and then, with every mass set to 25 u, melted the middle of the stack at 5000 K, held it at 3200 K for 4.5 ps, cooled it to 1400 K in 9 ps and then to 100 K, and relaxed it. r²SCAN in our DFT code at 500 eV (PAW, Γ point, dipole correction) then relaxed it for up to 12 steps, towards 0.12 eV/Å. Atoms tagged 0 stayed where the potentials put them, and those tagged 2 moved as one body. The undoped stacks' and crystalline oxides' values were calculated beforehand in our DFT code, with the same PAW files. A threshold shift is the vacuum step of a blank, which is the same stack with a layer of HfO₂, less this stack's. The learned potential is poor for open 4f shells, so it melted Lu in place of Tm, and only the DFT relaxation tells the two apart. There Tm is trivalent, with its 4f electrons held in the core, so their levels are left out of the gap.", "check_against_measurements": "This method missed its check: for six elements, differences between mean shifts were 0.32 V off, where 0.25 was allowed and predicting no change gives 0.44. That supports a large change's direction, and not its size. The other quantities are unchecked. No measured shift was compared for Tm. Measured with Y alone, in other stacks: −0.14 V for 0.1 nm of its oxide, and −0.22 V for 0.7 nm (Zheng et al., IEEE Transactions on Electron Devices, 2022).", "limits": "There is no silicon channel, gate metal or fixed charge, and the layer was put at the interface by hand. The potentials have no explicit long-range electrostatics. PET-MAD's energies favour large dipoles more than r²SCAN's do, so it probably exaggerates differences between layers. The slab's free faces can set its gap. The melt's height is fixed by an assumed volume for each oxide, which the added thickness mostly repeats.", "note": "This is one small glass. Its step scatters from glass to glass by 0.6 to 1.2 V, depending on the layer, so only the mean of many is a prediction. A state's shares are as our DFT code divides it among the atoms, and another division would give other shares.", "caution": "Some of these results are doubtful; see the notes after them.", "zero_of_the_shifts": "The blank only adds HfO₂ to HfO₂, which should shift nothing, yet its vacuum step lies 0.26 ± 0.05 V from that of the stack with no layer, for an unknown cause. So the zero of these shifts is unsure by about that much, and those from the blank were mostly more negative than the measured ones.", "threshold_shift_of_all_cells_V": {"mean": -0.305, "standard_error": 0.077, "cells": 127, "mean_from_the_stack_with_no_layer": -0.043}, "r2SCAN": {"vacuum_step_hafnia_less_silica_eV": -0.737, "slab_gap_eV": 4.21, "highest_filled_state_shares": {"O": 0.95, "Si": 0.01, "Hf": 0.01, "Tm": 0.03, "Y": 0.01}, "lowest_empty_state_shares": {"O": 0.42, "Si": 0.0, "Hf": 0.52, "Tm": 0.05, "Y": 0.0}, "threshold_shift_V": -0.317, "largest_force_left_eV_per_angstrom": 0.087, "dopants": {"Tm": {"effective_coordination_number": 4.87, "oxygen_bond_angstrom": 2.206, "share_of_its_oxygens_on_Si": 0.33, "share_of_its_oxygens_on_Hf": 0.67}, "Y": {"effective_coordination_number": 5.61, "oxygen_bond_angstrom": 2.288, "share_of_its_oxygens_on_Si": 0.37, "share_of_its_oxygens_on_Hf": 0.63}}, "Si_O_Si_bridges": 42, "oxygens_on_one_Si": 12, "O_O_bonds": 0}, "structure_from_the_learned_potentials": {"cell_angstrom": [10.5, 10.5, 29.0], "elements": "O Si O O O Si Si Si Si O O Si O O Si O O Si O O O Si O O O O O Si Si Si O O O O O Si O Si O Si O O O Si Si O O O Si Si O O Si O Si O O O O O O Si O O Si O O O O O O Si Hf O O Hf O Hf O Hf O O Hf O Hf O O O O O Hf Hf Hf O O Hf O O O Hf O Hf O Hf O O O O Hf Hf Hf Hf O Hf O O O Hf O O O O O Hf O Hf O O O O Hf O O O O Hf O O O O O Hf O O O O O O Tm Y Tm O O Tm Y O O O Y O O O Y Tm", "tags": "00010110100001111010110111100011010001011100000110011110100001100101011122221121112222111111222122112222111122111222211221212211111221112122221111111111111111111111", "positions_angstrom": [[9.705, 2.914, 5.285], [5.353, 4.503, 6.696], [2.316, 9.972, 5.81], [5.764, 5.188, 14.33], [0.91, 6.389, 7.626], [9.356, 7.794, 11.984], [5.029, 2.781, 10.945], [0.956, 6.766, 6.026], [1.901, 7.4, 11.527], [6.154, 0.969, 7.891], [7.594, 1.298, 5.723], [10.492, 2.656, 8.435], [0.578, 3.699, 7.34], [6.954, 8.935, 9.759], [6.178, 1.8, 13.662], [1.634, 7.375, 9.944], [2.019, 10.209, 10.328], [9.18, 1.547, 6.062], [4.567, 1.962, 9.617], [6.654, 5.392, 6.316], [1.251, 3.564, 11.694], [3.217, 10.038, 11.374], [1.204, 1.643, 8.813], [10.079, 1.526, 11.987], [8.948, 9.44, 12.122], [5.557, 1.799, 12.102], [0.485, 7.747, 12.188], [7.882, 5.614, 7.322], [3.874, 9.891, 6.346], [2.011, 6.292, 8.811], [3.333, 6.065, 14.97], [6.397, 6.328, 9.948], [5.508, 2.968, 6.179], [2.551, 5.952, 11.966], [10.183, 0.298, 5.712], [0.75, 9.684, 6.275], [4.953, 0.424, 5.644], [7.528, 7.486, 9.55], [9.308, 1.839, 7.66], [2.435, 4.504, 11.166], [10.0, 10.388, 9.915], [3.797, 3.708, 11.442], [0.666, 5.363, 5.203], [6.073, 1.426, 6.326], [3.725, 6.947, 6.509], [9.153, 5.271, 6.477], [5.13, 4.514, 8.317], [2.194, 4.875, 9.588], [10.178, 3.179, 11.471], [10.303, 4.247, 6.018], [4.221, 5.457, 6.051], [9.928, 3.225, 9.857], [0.929, 0.095, 9.219], [7.75, 0.93, 10.965], [6.335, 4.811, 9.398], [3.804, 10.355, 7.91], [9.296, 3.989, 12.495], [2.442, 7.147, 5.573], [4.506, 8.368, 6.271], [0.769, 9.697, 7.908], [0.193, 8.203, 5.809], [9.819, 3.794, 16.992], [7.458, 2.721, 13.982], [7.91, 7.113, 7.972], [4.909, 0.551, 8.86], [4.594, 10.141, 10.374], [7.689, 4.542, 8.543], [6.238, 3.792, 10.622], [3.37, 6.848, 8.105], [8.699, 7.048, 13.238], [8.858, 7.272, 10.528], [9.172, 0.333, 11.196], [0.851, 6.561, 23.358], [0.842, 2.559, 21.79], [0.85, 5.084, 21.974], [4.349, 1.307, 23.371], [3.82, 0.752, 16.235], [0.312, 9.821, 16.25], [2.6, 5.411, 23.79], [4.029, 9.181, 16.411], [5.171, 3.364, 17.258], [4.848, 9.862, 18.157], [6.098, 3.97, 22.264], [6.1, 0.159, 23.797], [0.847, 1.304, 23.37], [7.846, 10.338, 21.976], [5.351, 8.338, 15.239], [2.726, 9.085, 20.175], [2.325, 4.427, 19.996], [0.081, 7.827, 16.27], [4.154, 4.354, 18.98], [4.855, 1.447, 17.932], [7.849, 6.56, 23.361], [4.345, 7.808, 21.783], [0.849, 10.339, 21.969], [2.9, 1.433, 14.547], [2.597, 2.601, 23.745], [7.844, 2.56, 21.785], [9.169, 1.108, 19.526], [8.985, 7.165, 17.364], [6.101, 7.85, 23.738], [7.848, 1.309, 23.369], [4.35, 10.335, 21.982], [2.599, 3.969, 22.269], [6.253, 8.159, 12.749], [0.978, 10.302, 18.282], [9.232, 10.184, 15.006], [1.003, 1.002, 15.113], [6.098, 9.222, 22.266], [9.598, 9.225, 22.255], [4.26, 4.289, 15.534], [0.468, 5.048, 19.234], [2.653, 3.318, 14.877], [4.349, 6.555, 23.366], [2.592, 7.853, 23.736], [9.591, 2.605, 23.747], [7.844, 7.81, 21.776], [0.891, 8.715, 19.541], [3.595, 2.271, 19.089], [9.6, 5.415, 23.788], [4.348, 5.084, 21.975], [9.721, 3.696, 20.19], [9.599, 7.856, 23.726], [4.469, 8.228, 19.472], [4.345, 2.556, 21.785], [2.597, 9.221, 22.261], [9.618, 3.54, 15.428], [10.393, 5.347, 17.169], [1.135, 6.948, 18.796], [6.734, 1.168, 18.796], [7.908, 9.835, 19.115], [9.6, 0.161, 23.786], [6.099, 5.409, 23.789], [9.522, 9.072, 20.18], [3.502, 7.767, 17.715], [7.882, 2.738, 19.511], [2.594, 0.158, 23.789], [6.3, 4.014, 20.034], [7.848, 5.088, 21.973], [0.851, 7.81, 21.772], [6.096, 2.601, 23.74], [9.597, 3.972, 22.27], [9.136, 6.096, 19.246], [9.042, 9.371, 17.513], [3.225, 4.951, 17.348], [7.988, 6.654, 15.783], [0.498, 3.153, 17.978], [5.039, 6.282, 19.432], [0.666, 1.739, 19.556], [9.461, 1.691, 14.232], [7.201, 6.434, 20.025], [3.103, 8.457, 11.928], [6.634, 0.242, 13.778], [4.766, 6.961, 13.668], [7.525, 8.676, 14.493], [2.204, 9.027, 15.665], [7.376, 7.851, 18.45], [8.413, 3.548, 17.765], [1.966, 6.664, 16.526], [6.196, 9.059, 20.215], [4.914, 2.34, 14.52], [3.187, 0.48, 12.674], [8.044, 4.983, 14.142], [6.421, 9.904, 11.59]]}, "structure_after_r2SCAN": {"cell_angstrom": [10.5, 10.5, 29.0], "elements": "O Si O O O Si Si Si Si O O Si O O Si O O Si O O O Si O O O O O Si Si Si O O O O O Si O Si O Si O O O Si Si O O O Si Si O O Si O Si O O O O O O Si O O Si O O O O O O Si Hf O O Hf O Hf O Hf O O Hf O Hf O O O O O Hf Hf Hf O O Hf O O O Hf O Hf O Hf O O O O Hf Hf Hf Hf O Hf O O O Hf O O O O O Hf O Hf O O O O Hf O O O O Hf O O O O O Hf O O O O O O Tm Y Tm O O Tm Y O O O Y O O O Y Tm", "tags": "00010110100001111010110111100011010001011100000110011110100001100101011122221121112222111111222122112222111122111222211221212211111221112122221111111111111111111111", "positions_angstrom": [[9.705, 2.914, 5.285], [5.353, 4.503, 6.696], [2.316, 9.972, 5.81], [5.605, 5.118, 14.123], [0.91, 6.389, 7.626], [9.313, 7.833, 11.96], [4.967, 2.78, 10.906], [0.956, 6.766, 6.026], [1.85, 7.412, 11.498], [6.154, 0.969, 7.891], [7.594, 1.298, 5.723], [10.492, 2.656, 8.435], [0.578, 3.699, 7.34], [6.905, 8.94, 9.717], [6.006, 1.762, 13.612], [1.598, 7.379, 9.92], [1.967, 10.154, 10.295], [9.18, 1.547, 6.062], [4.523, 1.97, 9.571], [6.654, 5.392, 6.316], [1.171, 3.603, 11.692], [3.177, 10.02, 11.316], [1.204, 1.643, 8.813], [10.046, 1.541, 11.904], [8.906, 9.476, 12.034], [5.458, 1.75, 12.031], [0.45, 7.789, 12.165], [7.882, 5.614, 7.322], [3.874, 9.891, 6.346], [2.011, 6.292, 8.811], [3.207, 6.041, 14.787], [6.402, 6.322, 9.947], [5.508, 2.968, 6.179], [2.5, 5.96, 11.936], [10.183, 0.298, 5.712], [0.75, 9.684, 6.275], [4.953, 0.424, 5.644], [7.51, 7.498, 9.534], [9.308, 1.839, 7.66], [2.377, 4.501, 11.154], [9.943, 10.422, 9.835], [3.734, 3.699, 11.418], [0.666, 5.363, 5.203], [6.073, 1.426, 6.326], [3.725, 6.947, 6.509], [9.153, 5.271, 6.477], [5.13, 4.514, 8.317], [2.167, 4.871, 9.575], [10.112, 3.194, 11.424], [10.303, 4.247, 6.018], [4.221, 5.457, 6.051], [9.907, 3.26, 9.812], [0.899, 0.101, 9.201], [7.703, 0.97, 10.926], [6.334, 4.805, 9.397], [3.804, 10.355, 7.91], [9.145, 3.996, 12.359], [2.442, 7.147, 5.573], [4.506, 8.368, 6.271], [0.769, 9.697, 7.908], [0.193, 8.203, 5.809], [9.638, 3.677, 16.761], [7.277, 2.699, 13.892], [7.91, 7.113, 7.972], [4.909, 0.551, 8.86], [4.562, 10.14, 10.347], [7.689, 4.542, 8.543], [6.185, 3.795, 10.625], [3.37, 6.848, 8.105], [8.648, 7.075, 13.191], [8.848, 7.302, 10.496], [9.125, 0.361, 11.114], [0.6, 6.421, 23.086], [0.592, 2.419, 21.518], [0.6, 4.944, 21.702], [4.098, 1.167, 23.098], [3.553, 0.653, 16.024], [0.111, 9.711, 16.041], [2.35, 5.271, 23.518], [3.77, 9.076, 16.167], [4.974, 3.288, 17.074], [4.609, 9.753, 17.901], [5.847, 3.83, 21.992], [5.85, 0.019, 23.524], [0.596, 1.164, 23.098], [7.596, 10.198, 21.704], [5.153, 8.275, 15.052], [2.478, 8.972, 19.913], [2.102, 4.267, 19.766], [-0.134, 7.72, 16.096], [3.942, 4.237, 18.749], [4.622, 1.342, 17.671], [7.598, 6.42, 23.088], [4.095, 7.668, 21.51], [0.598, 10.199, 21.696], [2.657, 1.429, 14.403], [2.347, 2.461, 23.472], [7.593, 2.42, 21.512], [8.933, 0.977, 19.278], [8.783, 7.034, 17.197], [5.85, 7.71, 23.466], [7.597, 1.169, 23.096], [4.099, 10.195, 21.709], [2.348, 3.829, 21.996], [6.209, 8.112, 12.653], [0.724, 10.169, 18.044], [9.041, 10.091, 14.824], [0.783, 0.946, 14.956], [5.848, 9.082, 21.994], [9.347, 9.085, 21.982], [4.087, 4.251, 15.352], [0.255, 4.907, 19.025], [2.46, 3.318, 14.681], [4.099, 6.415, 23.093], [2.342, 7.713, 23.463], [9.34, 2.465, 23.474], [7.594, 7.67, 21.503], [0.65, 8.565, 19.295], [3.356, 2.13, 18.829], [9.349, 5.275, 23.516], [4.097, 4.944, 21.703], [9.482, 3.543, 19.926], [9.348, 7.716, 23.453], [4.217, 8.124, 19.205], [4.095, 2.416, 21.513], [2.347, 9.081, 21.988], [9.49, 3.449, 15.195], [10.181, 5.229, 16.966], [0.906, 6.795, 18.584], [6.509, 1.043, 18.517], [7.664, 9.717, 18.857], [9.349, 0.021, 23.514], [5.848, 5.269, 23.516], [9.277, 8.932, 19.905], [3.216, 7.686, 17.473], [7.65, 2.599, 19.239], [2.343, 0.018, 23.517], [6.07, 3.901, 19.768], [7.598, 4.948, 21.701], [0.6, 7.67, 21.499], [5.845, 2.461, 23.467], [9.346, 3.832, 21.997], [8.913, 5.964, 19.053], [8.756, 9.248, 17.241], [3.005, 4.859, 17.133], [7.78, 6.51, 15.634], [0.302, 3.018, 17.736], [4.773, 6.173, 19.157], [0.446, 1.602, 19.323], [9.229, 1.589, 14.082], [6.939, 6.305, 19.78], [3.083, 8.44, 11.878], [6.489, 0.215, 13.746], [4.63, 6.899, 13.451], [7.361, 8.576, 14.479], [1.96, 8.93, 15.391], [7.14, 7.708, 18.206], [8.216, 3.386, 17.486], [1.74, 6.536, 16.288], [5.955, 8.925, 19.945], [4.728, 2.292, 14.436], [3.089, 0.471, 12.592], [7.875, 4.931, 13.983], [6.399, 9.902, 11.575]]}, "notes_on_the_results": {"known_limit": "Where our DFT code holds a lanthanide's 4f shell in the core, it uses pslibrary's PAW files with an added f projector. That projector was set by agreement with VASP, so a repeat in VASP isn't wholly independent. "}, "run_times": ["melt and quench of 2 cells with the learned potential PET-MAD, 64 runs (164 atoms): 2,358 to 5,002 s each on 4 vCPUs (AMD EPYC, Intel Xeon).", "r²SCAN relaxation in our DFT code, 128 runs (164 atoms): 153 to 1,364 s each on 16 vCPUs (AMD EPYC, Intel Xeon).", "HSE06 single point in our DFT code, 4 runs (164 atoms): 832 to 1,126 s each on 16 vCPUs (AMD EPYC, Intel Xeon)."]}